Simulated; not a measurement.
{"formula": "LiPb2NpTe4", "space_group": "P2/m", "property": "relaxed structure and formation energy", "method": {"name": "r²SCAN+rVV10", "program": "dft", "known_error": "On compounds of Pa to Cm in our tests, with or without rVV10, it missed over 50 measured formation enthalpies by 0.07 to 0.08 eV per atom and 147 volumes by 2.2% on average. Its competing phases and elements may have used any of our builds."}, "notes": ["A learned potential took the relaxation's first steps, and DFT finished it. No distortion of lower symmetry was looked for, except any that an order of spins or orbitals brings, so the crystal may be unstable against one.", "The values with spin–orbit coupling rest on a further run, with no atom moved and the spins started along c. All the others leave it out. With Pa to Cm we haven't tested the coupling's effect on the formation energy against measurement, and it can differ much between functionals and between programs.", "In our tests the cohesive energies of Th to Cm missed by up to 1 eV per atom.", "Without spin–orbit coupling, which lowers free atoms of Tl, Pb, Bi and Po, the cohesive energy is too high.", "A label such as Pb1 counts that element's sites, in the structure's order.", "The formation energy is relative to bcc Li, fcc Pb, α-Np and trigonal Te.", "Our list of phases has no other structure of this formula, so none was compared.", "A partly filled 5f shell has several states in r²SCAN, and a calculation can end in one that is up to 0.1 eV per atom above the lowest, with another gap and another ranking of the magnetic orders.", "The moments on neptunium are the spins alone, without the orbital moment, which opposes the spin and is usually as large or larger. The real moments on neptunium, and their order, may be quite different, or they may vanish.", "Neptunium has no stable isotope, so this crystal is radioactive.", "Its two gaps alone don't show whether spin–orbit coupling has inverted the bands.", "With moments on an open 5f shell, the gap in r²SCAN+rVV10 was typically one to two thirds of HSE06's in our tests, both without spin–orbit coupling, which may narrow them.", "With spin–orbit coupling a gap in r²SCAN+rVV10 is usually too narrow, unless the bands are inverted, so it needn't be nearer the real one than the gap without.", "r²SCAN+rVV10 can choose the wrong magnetic order, or give one to a crystal that really has none."], "caution": "Some of these results are doubtful; see the notes after them.", "structure": {"cell": {"a": 7.736, "b": 4.51, "c": 7.843, "beta": 109.03}, "sites": [["Li", "1a", 0, 0, 0], ["Pb", "1f", 0, 0.5, 0.5], ["Pb", "1g", 0.5, 0, 0.5], ["Np", "1e", 0.5, 0.5, 0], ["Te", "2m", 0.2492, 0, 0.7634], ["Te", "2n", 0.2422, 0.5, 0.2347]], "relaxed_in": "r²SCAN+rVV10", "before_relaxation": {"source": "a calculated one from the Alexandria database", "space_group": "P2/m", "cell": {"a": 7.773, "b": 4.511, "c": 7.873, "beta": 108.97}, "sites": [["Li", "1a", 0, 0, 0], ["Pb", "1f", 0, 0.5, 0.5], ["Pb", "1g", 0.5, 0, 0.5], ["Np", "1e", 0.5, 0.5, 0], ["Te", "2m", 0.2527, 0, 0.7683], ["Te", "2n", 0.2415, 0.5, 0.2305]]}}, "values": {"formation_energy_eV_per_atom": -0.854, "energy_above_hull_meV_per_atom": 44, "cohesive_energy_eV_per_atom": 3.7, "band_gap_eV": 0.91, "gap_is_direct": false, "least_direct_gap_eV": 1.05, "density_g_per_cm3": 7.5, "volume_Å3_per_atom": 32.33, "magnetic_order": "ferromagnetic", "kind_of_order_is_decided_in_this_method": false, "net_moment_μB_per_formula_unit": 4.0, "formation_energy_with_spin_orbit_eV_per_atom": -0.775, "band_gap_with_spin_orbit_eV": 0.45, "dimensions_of_bonding": 3, "is_polar": false, "nearest_neighbours_Å": {"Li–Te": 3.08, "Np–Te": 3.12, "Pb–Te": 3.22}, "neighbours": {"Li": "6 Te (2 at 3.08 and 4 at 3.12 Å) [LiTe₆ octahedron]", "Pb1": "6 Te (2 at 3.22 and 4 at 3.24 Å) [PbTe₆ octahedron, angles 86 to 94°]", "Pb2": "6 Te (2 at 3.26 and 4 at 3.27 Å) [PbTe₆ octahedron]", "Np": "6 Te (2 at 3.12 and 4 at 3.15 Å) [NpTe₆ octahedron]", "Te1": "1 Li at 3.08 Å, 2 Np at 3.15 Å and 3 Pb (2 at 3.24 and 1 at 3.26 Å)", "Te2": "2 Li at 3.12 Å, 1 Np at 3.12 Å and 3 Pb (1 at 3.22 and 2 at 3.27 Å)"}, "lowest_mixture_of_other_formulas": [{"formula": "PbTe", "space_group": "Fm-3m", "share_of_atoms": 0.5, "formation_energy_eV_per_atom": -0.489, "structure_is_from": "the Materials Project"}, {"formula": "Np2Te3", "space_group": "Pnma", "share_of_atoms": 0.312, "formation_energy_eV_per_atom": -1.386, "structure_is_by_analogy": true}, {"formula": "Li2Te", "space_group": "Fm-3m", "share_of_atoms": 0.188, "formation_energy_eV_per_atom": -1.178, "structure_is_from": "the Materials Project"}], "energy_above_that_mixture_meV_per_atom": 44}, "notes_on_the_results": {"notes": ["The hull is built from a list of measured and predicted phases of these elements, in the same method. Most of those were relaxed by a learned potential and then loosely by DFT, which in a few left the potential's cell as it was. Where a further search of such a phase's structure and magnetic order ended lower and lowers the hull, that result counts.", "Through its 6 Te, Li shares edges with 2 Li, 6 Pb and 4 Np, and corners with 6 Pb. Through its 6 Te, Pb1 shares edges with 4 Li, 6 Pb and 2 Np, and corners with 6 Np. Through its 6 Te, Pb2 shares edges with 2 Li, 6 Pb and 4 Np, and corners with 6 Li. Through its 6 Te, Np shares edges with 4 Li, 6 Pb and 2 Np, and corners with 6 Pb.", "The magnetic order is undecided, since the states that were compared may fill their orbitals differently.", "The band gap is indirect, from the zone-boundary point k = (0, 0, 0.5) to Γ. Both edges of the gap belong to the majority spin. The least direct gap within one spin lies at the zone-boundary point k = (0, 0, 0.5). Here k is in the reciprocal axes of the conventional cell."]}, "run_times": {"relaxation_and_ground_state": ["The learned potential PET-OMat, first guess at the structure, which DFT may not use (8 atoms): 8 s on 4 vCPUs (Intel Xeon).", "r²SCAN+rVV10 single point, 6 runs (8 atoms, spin-polarised): from 88 s (60 k-points, light settings) to 8.9 min (36 k-points) on 4 vCPUs (Intel Xeon), summing to 17 min.", "r²SCAN+rVV10 single point, 12 runs (spin-polarised): from 16 s (16 atoms, 36 k-points, light settings) to 14 min (16 atoms, 80 k-points) on 16 vCPUs, summing to 52 min.", "r²SCAN+rVV10 relaxation, with its SCF unconverged, 2 runs (spin-polarised): 79 s (8 atoms, 80 k-points) and 4.1 min (16 atoms, 18 k-points) on 16 vCPUs (Intel Xeon).", "r²SCAN+rVV10 relaxation, 2 runs (spin-polarised): 6.3 min (16 atoms, 18 k-points, 4 steps) and 8.0 min (8 atoms, 80 k-points, 5 steps) on 16 vCPUs (Intel Xeon).", "r²SCAN+rVV10 single point with band energies, 5 runs (8 atoms, spin-polarised): from 2.0 min (54 k-points, bands at 16 k-points) to 3.8 min (144 k-points, bands at 22 k-points) on 16 vCPUs (Intel Xeon), summing to 15 min.", "r²SCAN+rVV10+SOC single point with band energies, 2 runs (8 atoms, 54 k-points): 7.7 min (bands at 16 k-points) and 11 min (with a search for the band edges over many further k-points) on 16 vCPUs (Intel Xeon).", "Together these used 29 vCPU-hours."]}}